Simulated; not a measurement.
{"property": "formation energy and charge levels of a defect in a 2D semiconductor or insulator", "host": "monolayer GaTe (GaSe type)", "formula": "GaTe", "defect": "an adatom of Cl", "symbol": "Cl_ad", "series": ["Adatoms on monolayer GaTe, with what is put in changing", "Monolayers with Cl as an adatom, with the host changing"], "method": "Plane-wave PAW DFT in our DFT code, on a free-standing monolayer that repeats only in its plane, with no symmetry and no vibrations. r²SCAN+rVV10 made 94 rough relaxations in a cell of 36 sites at one k-point, from different sites, remade bonds, random moves and net spins, and from the lowest neutral shapes among 120 relaxations in the learned potential PET-MAD and in another. r²SCAN+rVV10 relaxed the lowest few at each charge in the main cell of 144 sites at Γ, and HSE06, which has no dispersion here, relaxed the lowest few of those, and each charge's shape at the next. r²SCAN+rVV10 also tried HSE06's lowest. rev-vdW-DF2 relaxed only r²SCAN+rVV10's lowest, or failing that HSE06's. Each of these three functionals has its own lattice, which is held. Forces were brought under 0.025 eV/Å. The charges from −2 to +2 were tried. The screened hybrid is a single point on HSE06's structure. It is r²SCAN with a share of exact exchange that follows the sheet's calculated screening, from 11% at short range to 100% at long range. Spin–orbit coupling is only in the values that name it, which are single points with any moment along the normal. Each listed charge's lowest state in the main cell was tested by our DFT code's search for lower electronic states. A charged cell is corrected to a lone defect by our own form of the dielectric-slab correction (after Komsa and others, Phys. Rev. X 4, 031044), with r²SCAN+rVV10's static polarisabilities and the far atoms' potentials.", "lab_check_and_known_error": "This kind missed its lab check for levels, sites and ionisation energies, and passed it for the type of doping. The levels were measured by tunnelling in Mo and W dichalcogenides on substrates, while these sheets are free, and are themselves uncertain by 0.1 to 0.35 eV. With spin–orbit shifts added, HSE06's one-electron levels missed 21 measured depths by 0.30 eV on average (14% of the gap, against a mark of 10%), mostly by being shallower, and ordered 87% of clearly different pairs rightly. Its charge transition levels missed 12 by 0.29 eV (15%), the screened hybrid's by 0.27 (14%), and both ordered only 55% rightly. HSE06 had the measured type of doping in 24 of 26 cases, and the site, shape or spin in 10 of 14, some of them measured on thicker crystals, and two hosts' ionisation energies missed by 3% on average. Before doubtful measurements were set aside those were 25 of 29, 10 of 15 and, for three hosts, 6%. No formation energy was checked against a measurement. In r²SCAN+rVV10, and mostly in Mo and W dichalcogenides, a cell about twice as large moved formation energies and levels by 0.02 eV on average (under 1% of the mean energy or gap), though a shallow carrier's can move by 0.2. In that functional VASP repeated 49 formation energies to 0.02 eV on average (0.7% of their mean size), and 99 levels to under 0.01 eV (0.3% of the gap). In 59 cases from across this kind, a search with three times the starts found an HSE06 state that was over 0.1 eV lower (4% of a typical gap) at 10 of 195 charges, by up to 0.85 eV, though at none in a Mo or W dichalcogenide.", "definitions": "A defect counts as named while its guests stay near their sites and no other atom leaves its own by most of a bond. Other defects of the same atoms, such as swaps, weren't searched in full. Charge transition levels are thermodynamic, between the lowest shapes and spins found at each charge, and include the weakly screened energy of charging a sheet in vacuum. Of the band gaps, only the screened hybrid's and G₀W₀'s have that energy too, so a level just beyond another method's edge (a negative depth) can be inside a free sheet's gap. The screened hybrid's depths can be a few tenths of an eV too large, as its gap is mostly wider than G₀W₀'s and lacks spin–orbit coupling. A substrate or a dielectric would narrow the gap, and make donors and acceptors shallower. A carrier spreads over the cell if its mean weight on the outer half of the atoms is over 60% of that on all. A charge that is only such a carrier isn't counted, and a method that doesn't hold a charge has no value for its levels. A defect that is positive at mid-gap acts as a donor, and one that is negative as an acceptor, while a neutral one may still be a deep trap. There two charges are given where a level lies within 0.1 eV, and a neutral defect's spread carrier counts as given up. The screening length is 2π times the in-plane polarisability. One-electron levels are Kohn–Sham eigenvalues above that method's valence band, aligned by the far atoms with no charge correction. They're among the ten bands on either side of the last filled one, less those that spread over the cell. Without spin or spin–orbit coupling each holds two electrons. HSE06's solid reservoirs have r²SCAN+rVV10's cells, which are scaled to its own minimum unless they hold layers, chains or molecules. In a limit that is rich in one of the host's elements, the monolayer sets the other's, and no further compound is considered. A method in which the monolayer is unstable against its elements has no such limits. Heights count from the bent sheet, and nearest atoms are in Å from the defect's middle, with z along the normal. Moments are Hirshfeld's. A small v is a vacancy.", "notes": ["Cl_ad(+1) is counted, in r²SCAN+rVV10 and the runs that start from it, with another shape. There: One Cl lies 1.86 Å beyond the sheet's outer plane of atoms, in line with a site of Te along the normal, with 1 Te at 2.37 Å.", "Cl_ad(0) is counted, in r²SCAN+rVV10 and the runs that start from it, with another shape. There: One Cl lies 2.22 Å beyond the sheet's outer plane of atoms, leaning from its nearest atom, with 1 Te at 2.68 Å.", "At the charge +2, r²SCAN+rVV10 didn't hold a further hole at the defect.", "At the charge -2, r²SCAN+rVV10 didn't hold a further electron at the defect."], "host_values": {"lattice_constants_Å": {"HSE06": [4.091], "r²SCAN+rVV10": [4.064], "rev-vdW-DF2": [4.107]}, "bonds_in_HSE06_Å": {"Ga–Ga": [2.45], "Ga–Te": [2.67]}, "band_gap_eV": {"HSE06": 2.17, "screened hybrid": 2.83, "r²SCAN+rVV10": 1.85, "rev-vdW-DF2": 1.45, "r²SCAN+rVV10 with spin–orbit coupling": 1.71, "G₀W₀ from r²SCAN, on HSE06's structure": 2.87}, "valence_band_from_the_vacuum_eV": {"HSE06": -5.73, "screened hybrid": -6.09, "r²SCAN+rVV10": -5.54, "rev-vdW-DF2": -5.5, "r²SCAN+rVV10 with spin–orbit coupling": -5.41}, "static_screening_length_in_r²SCAN+rVV10_Å": 44.5, "carriers_trapped_by_the_perfect_sheet": {"about": "In the same cells and methods, the sheet with no defect was searched for a pair of holes or of electrons that traps itself, from joined atoms and broken bonds, and in HSE06 for a single carrier, from a few distortions. A positive depth means that they are lower trapped than in the band, and a negative one that the state is metastable. No barrier to trapping was calculated, and none of this was checked against a measurement.", "states": [{"carriers": "a hole", "structure_in_HSE06": "No bond is made or broken. The largest moment is 0.07 μB, on Te.", "transition": "(+1/0)", "above_the_valence_band_eV": {"HSE06": -0.29, "screened hybrid": 0.07}}]}, "formation_energy_eV_per_formula_unit": {"HSE06": -0.93, "r²SCAN+rVV10": -0.72, "rev-vdW-DF2": -0.58}}, "formation_energy_when_neutral_eV": {"caution": "Some of these results are doubtful; see the notes after them.", "from Cl₂ gas": {"HSE06": 0.13, "r²SCAN+rVV10": 0.0, "rev-vdW-DF2": -0.03}, "notes_on_the_results": {"caution": ["In HSE06 the neutral adatom has moved one of the sheet's atoms 1.8 Å off its site, so this isn't a plain adatom's value. At the charge 0, r²SCAN+rVV10 has another shape or spin than HSE06, and rev-vdW-DF2 starts from that."]}}, "energy_released_as_the_free_neutral_atom_joins_the_sheet_eV": {"HSE06": 1.18, "r²SCAN+rVV10": 1.31, "rev-vdW-DF2": 1.44}, "charge_with_the_Fermi_level_at_mid_gap": {"HSE06": "0 or -1", "screened hybrid": "0 or -1", "r²SCAN+rVV10": "-1", "rev-vdW-DF2": "0 or -1"}, "charges_stable_within_the_gap": {"HSE06": [1, 0, -1], "screened hybrid": [1, 0, -1]}, "charge_transition_levels": [{"transition": "(+1/0)", "caution": "Some of these results are doubtful; see the notes after them.", "from_the_vacuum_eV": {"HSE06": -5.1, "screened hybrid": -5.23, "r²SCAN+rVV10": -5.18, "rev-vdW-DF2": -5.21, "r²SCAN+rVV10 with spin–orbit coupling": -5.17}, "above_the_valence_band_eV": {"HSE06": 0.63, "screened hybrid": 0.85, "r²SCAN+rVV10": 0.36, "rev-vdW-DF2": 0.29, "r²SCAN+rVV10 with spin–orbit coupling": 0.24}, "below_the_conduction_band_eV": {"HSE06": 1.54, "screened hybrid": 1.98, "r²SCAN+rVV10": 1.49, "rev-vdW-DF2": 1.16, "r²SCAN+rVV10 with spin–orbit coupling": 1.47}, "notes_on_the_results": {"caution": ["In HSE06 the neutral adatom has moved one of the sheet's atoms 1.8 Å off its site, so this isn't a plain adatom's value. At the charge +1, r²SCAN+rVV10 has another shape or spin than HSE06, and rev-vdW-DF2 starts from that. At the charge 0, r²SCAN+rVV10 has another shape or spin than HSE06, and rev-vdW-DF2 starts from that."]}}, {"transition": "(0/-1)", "caution": "Some of these results are doubtful; see the notes after them.", "from_the_vacuum_eV": {"HSE06": -4.57, "screened hybrid": -4.62, "r²SCAN+rVV10": -4.72, "rev-vdW-DF2": -4.85, "r²SCAN+rVV10 with spin–orbit coupling": -4.71}, "above_the_valence_band_eV": {"HSE06": 1.16, "screened hybrid": 1.47, "r²SCAN+rVV10": 0.82, "rev-vdW-DF2": 0.64, "r²SCAN+rVV10 with spin–orbit coupling": 0.7}, "below_the_conduction_band_eV": {"HSE06": 1.01, "screened hybrid": 1.37, "r²SCAN+rVV10": 1.03, "rev-vdW-DF2": 0.81, "r²SCAN+rVV10 with spin–orbit coupling": 1.01}, "notes_on_the_results": {"caution": ["In HSE06 the neutral adatom has moved one of the sheet's atoms 1.8 Å off its site, so this level may join two forms. At the charge 0, r²SCAN+rVV10 has another shape or spin than HSE06, and rev-vdW-DF2 starts from that."]}}], "agreement_of_the_methods": "HSE06, r²SCAN+rVV10 and rev-vdW-DF2 all put the formation energy from the elements within 0.15 eV of zero. HSE06, screened hybrid, r²SCAN+rVV10 and rev-vdW-DF2 agree on its charge at mid-gap, though a level lies close to there. From the vacuum, the 4 functionals' (+1/0) levels span 0.13 eV, or 6% of HSE06's gap. From the vacuum, the 4 functionals' (0/-1) levels span 0.28 eV, or 13% of HSE06's gap.", "states": [{"charge": 1, "method": "HSE06", "net_spin_μB": 0, "structure": "One Ga lies 1.86 Å outwards from a site of Ga, with 1 Cl at 2.18 Å and 3 Te at 2.64 Å. From it, that site's other neighbours are 1 Ga at 5.14 Å. One Cl lies 2.80 Å beyond the sheet's outer plane of atoms, in line with a site of Ga along the normal, with 1 Ga at 2.18 Å.", "Bader_charges_e": ["Ga +1.00", "Cl -0.60"], "one_electron_levels_in_the_gap_eV": {"HSE06": ["1.84: empty, 51% on Te, 49% on Ga"], "r²SCAN+rVV10 with spin–orbit coupling": ["1.01 (×2): empty"]}, "charge_correction_eV": 0.62, "nearest_atoms": ["Ga 0.00 0.00 3.07", "Cl 0.00 0.00 5.26", "Te 2.25 -1.30 2.65", "Te -2.26 -1.30 2.65", "Te 0.00 2.60 2.64", "Ga 0.00 0.00 -2.06", "Ga 2.03 -3.58 1.28", "Ga -4.12 0.03 1.28", "Ga 4.11 0.03 1.28", "Ga -2.03 -3.58 1.28", "Ga -2.09 3.55 1.28", "Ga 2.08 3.55 1.28"], "next_states_found": [{"higher_by_eV": {"HSE06": 0.16}, "net_spin_μB": 0, "structure": "One Cl lies 1.88 Å beyond the sheet's outer plane of atoms, in line with a site of Te along the normal, with 1 Te at 2.34 Å."}]}, {"charge": 0, "method": "HSE06", "net_spin_μB": 1, "structure": "One Ga lies 1.77 Å outwards from a site of Ga, with 1 Cl at 2.20 Å and 3 Te at 2.64 Å. From it, that site's other neighbours are 1 Ga at 4.21 Å. One Cl lies 2.72 Å beyond the sheet's outer plane of atoms, in line with a site of Ga along the normal, with 1 Ga at 2.20 Å.", "largest_moments_μB": ["Ga 0.43", "Te 0.14", "Te 0.14", "Te 0.14"], "Bader_charges_e": ["Ga +1.00", "Cl -0.63"], "one_electron_levels_in_the_gap_eV": {"HSE06": ["0.30: up, filled, 55% on Te, 45% on Ga", "1.54: down, empty, 50% on Ga, 50% on Te"], "r²SCAN+rVV10 with spin–orbit coupling": ["0.16: filled", "0.82: empty"]}, "nearest_atoms": ["Ga 0.00 0.00 3.06", "Cl 0.00 0.00 5.26", "Ga 0.00 0.00 -1.15", "Te 0.00 2.61 2.66", "Te 2.26 -1.30 2.66", "Te -2.26 -1.30 2.66", "Ga -2.07 3.54 1.25", "Ga 2.03 -3.57 1.25", "Ga 4.10 0.03 1.25", "Ga 2.07 3.54 1.25", "Ga -4.10 0.03 1.25", "Ga -2.03 -3.57 1.25"], "next_states_found": [{"higher_by_eV": {"HSE06": 0.15}, "net_spin_μB": 1, "structure": "One Cl lies 2.26 Å beyond the sheet's outer plane of atoms, leaning from its nearest atom, with 1 Te at 2.65 Å."}]}, {"charge": -1, "method": "HSE06", "net_spin_μB": 0, "structure": "One Cl lies 2.13 Å beyond the sheet's outer plane of atoms, in a hollow, with 3 Te at 3.14 and 3.16 (×2) Å.", "Bader_charges_e": ["Cl -0.75"], "one_electron_levels_in_the_gap_eV": {"HSE06": ["0.12 (×2): filled, 44% on Te, 29% on Ga, 26% on Cl", "0.15: filled, 54% on Te, 31% on Ga, 14% on Cl"], "r²SCAN+rVV10 with spin–orbit coupling": ["0.07 (×2): filled", "0.13 (×4): filled"]}, "charge_correction_eV": 0.75, "nearest_atoms": ["Cl 0.00 0.00 4.71", "Te 2.05 1.19 2.65", "Te -0.01 -2.39 2.64", "Te -2.07 1.19 2.64", "Ga -0.01 2.31 1.38", "Ga 2.00 -1.16 1.38", "Ga -2.02 -1.16 1.37"], "next_states_found": [{"higher_by_eV": {"HSE06": 0.05}, "net_spin_μB": 0, "structure": "One Ga lies 1.74 Å outwards from a site of Ga, with 1 Cl at 2.23 Å and 3 Te at 2.64 Å. From it, that site's other neighbours are 1 Ga at 3.64 Å. One Cl lies 2.71 Å beyond the sheet's outer plane of atoms, in line with a site of Ga along the normal, with 1 Ga at 2.23 Å."}, {"higher_by_eV": {"HSE06": 0.21}, "net_spin_μB": 0, "structure": "One Cl lies 2.35 Å beyond the sheet's outer plane of atoms, in line with a site of Ga along the normal, with 3 Te at 3.27, 3.29 and 3.31 Å. No covalent bond's length joins the Cl to the sheet."}]}], "lowest_neutral_shapes_of_the_search": [{"method": "r²SCAN+rVV10, roughly, in the small cell", "above_the_lowest_eV": 0.0, "net_spin_μB": 1, "structure": "One Cl lies 2.22 Å beyond the sheet's outer plane of atoms, leaning from its nearest atom, with 1 Te at 2.66 Å."}, {"method": "r²SCAN+rVV10, roughly, in the small cell", "above_the_lowest_eV": 0.0, "net_spin_μB": 1, "structure": "One Ga lies 1.75 Å outwards and 0.07 Å sideways from a site of Ga, with 1 Cl at 2.20 Å and 3 Te at 2.62 Å. From it, that site's other neighbours are 1 Ga at 4.06 Å. One Cl lies 2.67 Å beyond the sheet's outer plane of atoms, in line with a site of Ga along the normal, with 1 Ga at 2.20 Å."}], "run_times": ["r²SCAN+rVV10 single point in our DFT code (36 atoms): 15 s on 4 vCPUs (AMD EPYC).", "r²SCAN+rVV10 rough relaxations of the search, up to eight in turn, in our DFT code, 16 runs (37 atoms): 114 to 12,006 s each on 4 vCPUs (AMD EPYC, Intel Xeon).", "relaxations with a learned potential, and not DFT (37 atoms): 12 s on one shared H100.", "relaxations with the learned potential PET-MAD, and not DFT (37 atoms): 96 s on 16 vCPUs (Intel Xeon).", "r²SCAN+rVV10 single point in our DFT code, 5 runs (144 to 145 atoms): 76 to 292 s each on 16 vCPUs (AMD EPYC, Intel Xeon).", "r²SCAN+rVV10 relaxation in our DFT code, 9 runs (145 atoms): 137 to 1,661 s each on 16 vCPUs (AMD EPYC, Intel Xeon).", "r²SCAN+rVV10 relaxation in our DFT code, in which at least one calculation stopped for want of memory, 2 runs (145 atoms): 595 to 2,296 s each on 16 vCPUs (AMD EPYC, Intel Xeon).", "r²SCAN+rVV10 relaxation in our DFT code, 2 runs (145 atoms): 35 to 48 s each on one H100.", "HSE06 single point in our DFT code (144 atoms): 19 s on one H200.", "HSE06 relaxation in our DFT code, 11 runs (145 atoms): 15 to 50 s each on one H100.", "HSE06 search for a lower electronic state in our DFT code, 4 runs (145 atoms): 55 to 70 s each on one H100.", "r²SCAN+rVV10 search for a lower electronic state in our DFT code, 5 runs (145 atoms): 342 to 1,302 s each on 16 vCPUs (Intel Xeon).", "screened hybrid single point in our DFT code (144 atoms): 62 s on one H200.", "screened hybrid single point with a search for a lower electronic state in our DFT code, 3 runs (145 atoms): 78 to 169 s each on one H100.", "rev-vdW-DF2 single point in our DFT code (144 atoms): 58 s on 16 vCPUs (AMD EPYC).", "rev-vdW-DF2 relaxation with a search for a lower electronic state in our DFT code, 3 runs (145 atoms): 247 to 374 s each on 16 vCPUs (AMD EPYC, AMD EPYC 9755, Intel Xeon).", "r²SCAN+rVV10 spin–orbit single point in our DFT code (144 atoms): 23 s on one H200.", "r²SCAN+rVV10 spin–orbit single point with a search for a lower electronic state in our DFT code, 3 runs (145 atoms): 20 to 65 s each on one H100."]}